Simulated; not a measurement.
{"formula": "MgTiTeO6", "space_group": "P-31c", "property": "Seebeck coefficient against doping and temperature", "of": {"carriers": "holes"}, "method": {"name": "Boltzmann equation at a constant relaxation time, on r²SCAN's bands with spin–orbit coupling", "program": "The DFT code and BoltzTraP2 26.3.1", "known_error": "In our only tests with gaps over 1 eV in r²SCAN, on three oxides and TiCoSb, whose gaps reach 2.2 eV, it fell short of all 14 measured coefficients, typically by a third. Our checks add no k-points between the lines that a note describes, so a value can occasionally be off by several times what they show, above all where many bands cross near an edge, as in a supercell."}, "notes": ["Each mass is that of one parabolic band with as many holes and the same conductivity or Seebeck coefficient.", "The values without an axis are for grains of all orientations side by side.", "While one sign of carrier conducts, the coefficient depends on how the relaxation time changes with energy, and not on its length. The second set of values has scattering in proportion to the density of states, which in doped crystals missed measurements by more, nearly always falling short, and sometimes had the wrong sign.", "Doping only moves the Fermi level in the static crystal's bands, which is crude at 10²¹ per cm³. Phonon drag and polarons are left out, and whether the crystal can be so doped or so heated isn't calculated.", "The remaining notes are on the crystal's structure and ground state.", "In a wide-gap oxide of Ti, V, Nb, Ta, Mo or W, the gap in r²SCAN is typically 0 to 15% below the measured edge of absorption, by our tests."], "caution": "Some of these results are doubtful; see the notes after them.", "values": {"net_doping_per_cm3": [1e+18, 1e+19, 1e+20, 1e+21], "seebeck_coefficient_microvolt_per_K": {"300 K": [835, 637, 439, 242], "600 K": [883, 684, 486, 287], "900 K": [903, 704, 506, 306]}, "seebeck_coefficient_with_scattering_by_density_of_states_microvolt_per_K": {"300 K": [837, 639, 441, 250], "600 K": [901, 703, 504, 306], "900 K": [924, 726, 527, 328]}, "seebeck_coefficient_by_axis_microvolt_per_K": {"a": {"300 K": [840, 641, 443, 244], "600 K": [884, 686, 487, 288], "900 K": [903, 705, 506, 307]}, "c": {"300 K": [832, 634, 436, 240], "600 K": [882, 683, 485, 286], "900 K": [903, 704, 506, 306]}}, "conductivity_over_relaxation_time_1e18_per_ohm_m_s": {"300 K": [0.0055, 0.055, 0.54, 5.2], "600 K": [0.0046, 0.046, 0.46, 4.5], "900 K": [0.0041, 0.041, 0.41, 4.0]}, "conductivity_over_relaxation_time_by_axis_1e18_per_ohm_m_s": {"a": {"300 K": [0.0035, 0.035, 0.35, 3.4], "600 K": [0.003, 0.03, 0.3, 2.9], "900 K": [0.0027, 0.027, 0.27, 2.6]}, "c": {"300 K": [0.0094, 0.094, 0.93, 8.9], "600 K": [0.0078, 0.078, 0.78, 7.7], "900 K": [0.0069, 0.069, 0.69, 6.8]}}, "fermi_level_below_the_valence_band_top_eV": {"300 K": [-0.2, -0.14, -0.08, -0.02], "600 K": [-0.44, -0.32, -0.2, -0.08], "900 K": [-0.69, -0.51, -0.33, -0.15]}, "conductivity_mass_in_electron_masses": {"300 K": [5.2, 5.2, 5.2, 5.4], "600 K": [6.1, 6.1, 6.2, 6.3], "900 K": [6.9, 6.9, 6.9, 7.0]}, "seebeck_mass_in_electron_masses": {"300 K": [14, 14, 14, 14], "600 K": [10, 10, 10, 9.9], "900 K": [7.9, 7.9, 7.9, 7.7]}, "highest_power_factor_over_relaxation_time_1e10_W_per_m_K2_s": {"300 K": 31, "600 K": 37, "900 K": 38}, "doping_at_that_power_factor_per_cm3": {"300 K": 1e+21, "600 K": 1e+21, "900 K": 1e+21}, "seebeck_coefficient_at_that_power_factor_microvolt_per_K": {"300 K": 242, "600 K": 287, "900 K": 306}, "gap_of_these_bands_eV": 3.01}, "structure": {"cell": {"a": 5.071, "c": 9.041}, "sites": [["Mg", "2b", 0, 0, 0], ["Ti", "2c", "1/3", "2/3", 0.25], ["Te", "2d", "2/3", "1/3", 0.25], ["O", "12i", 0.0061, 0.3578, 0.6343]], "relaxed_in": "r²SCAN", "starting_structure": "a calculated one from the Alexandria database"}, "ground_state": {"method": "r²SCAN", "program": "dft", "energy_above_hull_meV_per_atom": 54, "magnetic_order": "none"}, "notes_on_the_results": {"notes": ["The holes are so heavy that they may hop rather than move in bands, which the calculation assumes.", "The bands have a gap of 3.01 eV, against a gap of 3.01 eV without spin–orbit coupling.", "Within 0.3 eV of their top, the valence bands have maxima at a point near k = (0.26, 0, 0) (one valley), at a point near k = (0.48, −0.24, 0.38) (2 valleys, 0.01 eV lower) and at Γ (one valley, shared by 2 bands, 0.04 eV lower). Here k is in the reciprocal axes of the conventional cell. Valleys with a barrier of under 15 meV between them count as one. Where two bands cross, the interpolation can make the crossing look like a valley.", "The sums count the calculated bands' states within 1.2 eV of the band edges, with BoltzTraP2's limit on the Fermi function's argument (fd._FD_XMAX) set to 60. For the second set, our script finds the mean squared velocity at each energy in bins of 0.005 meV, on up to eight randomly shifted k-meshes.", "BoltzTraP2 interpolated the bands from 385 k-points that symmetry leaves distinct, and misses further points near the edges by about 2 meV. The crystal's lattice planes lie up to 9.0 Å apart, so each k-point near a band edge was put on a line of 16 across the zone, at right angles to those planes. As a check, the sums were repeated with lines of half as many, and with a Fourier series that is smoother from one line to the next, each time with other random shifts. That changes the given tables of Seebeck coefficients and conductivities by 2% or less, with a coefficient's size taken as at least 86 μV/K and at most 500.", "The highest power factor is sought among the dopings of 10¹⁷ to 10²¹ per cm³ that give the coefficient the carriers' own sign, and leave the Fermi level within 0.5 eV of the gap. At 300, 600 and 900 K it is still rising at one of those limits.", "The remaining notes are on the crystal's structure and ground state.", "The crystal lies 54 meV per atom above another structure of this formula, one from our own calculations in space group P4_2nm."]}, "run_times": {"this_property": ["r²SCAN+SOC single point with band energies, 3 runs (18 atoms, 48 k-points): from 8 s (bands at 35 k-points) to 20 s (bands at 128 k-points) on 16 vCPUs, summing to 44 s.", "r²SCAN+SOC single point with band energies, 2 runs (18 atoms, 48 k-points): 68 s (bands at 128 k-points) and 83 s (bands at 129 k-points) on 16 vCPUs (Intel Xeon).", "BoltzTraP2, band interpolation and Boltzmann transport, 3 runs (18 atoms, 16 bands): from 19 s (385 irreducible k-points) to 29 s (229 irreducible k-points) on 4 vCPUs (AMD EPYC), summing to 76 s.", "BoltzTraP2, band interpolation and search for valleys (18 atoms, 16 bands, 134 irreducible k-points): 3 s on 4 vCPUs (AMD EPYC).", "Together these used 57 vCPU-minutes."]}}